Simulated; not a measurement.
{"material": "amorphous SiO₂/largely crystalline HfO₂ with an oxide layer of 50% B and 50% Ca, at 10.9×10¹⁴ cations/cm²", "family": "thinner and thicker dipole layers between amorphous silica and largely crystalline hafnia", "design": {"dopant": "B", "codopant": "Ca", "share": 50, "cations": 12}, "added_cations_1e14_per_cm2": {"B": 5.44, "Ca": 5.44}, "method": "Learned potentials made this structure. NEP89 quenched the two films, and PET-MAD relaxed them, and then, with every mass set to 25 u, melted the middle of the stack at 5000 K, held it at 3200 K for 4.5 ps, cooled it to 1400 K in 9 ps and then to 100 K, and relaxed it. r²SCAN at 500 eV (PAW, Γ point, dipole correction) then relaxed it for up to 12 steps, towards 0.12 eV/Å. Atoms tagged 0 stayed where the potentials put them, and those tagged 2 moved as one body. The undoped stacks' and crystalline oxides' values were calculated beforehand in the DFT code, with the same PAW files. A threshold shift is the vacuum step of a blank, which is the same stack with a layer of HfO₂, less this stack's. The blank's layer has as many cations as this one. What HSE06 adds to the blank is taken from a blank with eight. No cell was tested for whether bonds still join the silica to the hafnia.", "check_against_measurements": "At this dose the method failed its check. With La, Al and Y, mean shifts from the blank were 0.37 V off, where predicting no shift gives 0.29, though the three came out in the measured order. From the stack with no layer, which wasn't the check's zero, they were 0.20 V off. The measured values were interpolated or scaled from other doses, and the other elements and quantities are unchecked at this one. No measured shift was compared for B. No measured shift was compared for Ca.", "limits": "There is no silicon channel, gate metal or fixed charge, and the layer was put at the interface by hand. The potentials have no explicit long-range electrostatics. PET-MAD's energies favour large dipoles more than r²SCAN's do, so it probably exaggerates differences between layers. The slab's free faces can set its gap. The melt's height is fixed by an assumed volume for each oxide, which the added thickness mostly repeats.", "note": "This is one small glass. Its step scatters from glass to glass by 0.6 to 1.2 V, depending on the layer, so only the mean of many is a prediction. A state's shares are as the DFT code divides it among the atoms, and another division would give other shares.", "zero_of_the_shifts": "The blank only adds HfO₂ to HfO₂, which should shift nothing, yet its vacuum step lies 0.41 ± 0.05 V from that of the stack with no layer, for an unknown cause. So the zero of these shifts is unsure by about that much, and those from the blank were mostly more negative than the measured ones.", "threshold_shift_of_all_cells_V": {"mean": -0.853, "standard_error": 0.074, "cells": 128, "mean_from_the_stack_with_no_layer": -0.443}, "r2SCAN": {"vacuum_step_hafnia_less_silica_eV": -2.176, "slab_gap_eV": 3.576, "highest_filled_state_shares": {"O": 0.94, "Si": 0.04, "Hf": 0.0, "Ca": 0.01, "B": 0.0}, "lowest_empty_state_shares": {"O": 0.4, "Si": 0.0, "Hf": 0.6, "Ca": 0.0, "B": 0.0}, "threshold_shift_V": 0.52, "largest_force_left_eV_per_angstrom": 0.875, "dopants": {"B": {"effective_coordination_number": 2.82, "oxygen_bond_angstrom": 1.356, "share_of_its_oxygens_on_Si": 0.31, "share_of_its_oxygens_on_Hf": 0.31}, "Ca": {"effective_coordination_number": 5.01, "oxygen_bond_angstrom": 2.352, "share_of_its_oxygens_on_Si": 0.2, "share_of_its_oxygens_on_Hf": 0.56}}, "Si_O_Si_bridges": 44, "oxygens_on_one_Si": 8, "O_O_bonds": 0}, "structure_from_the_learned_potentials": {"cell_angstrom": [10.5, 10.5, 30.0], "elements": "O O O O O O O O Si O Si O O O Si O Si O O Si O Si O O Si Si Si O O O Si O O O Si O Si O O O Si O O O O O O O O Si Si Si Si O Si O O O O Si O O Si O Si O Si O O O Si Si Hf O O Hf Hf O O O O Hf O O O O O Hf O Hf O O O O Hf O O Hf O Hf O Hf O O O O O O Hf O O O O Hf Hf Hf O Hf O O Hf O O O Hf O Hf O O O Hf Hf O O Hf O Hf O O O Hf O Hf O Ca O Ca Ca O O B B Ca O O O O O O O B O B O Ca B Ca O O O B", "tags": "001010101101101100101000000111100101010101101000101000101111001110101011212122221212212111121121211212122211222212112122112122122122112111121211111111111111111111111111111", "positions_angstrom": [[5.346, 7.885, 5.673], [6.791, 5.822, 6.074], [7.495, 0.011, 10.878], [0.037, 2.566, 6.889], [6.258, 6.356, 12.256], [3.437, 4.273, 8.308], [8.85, 5.704, 12.629], [1.665, 0.792, 5.92], [4.042, 9.648, 13.255], [7.06, 2.32, 10.068], [1.586, 2.216, 6.683], [7.117, 4.899, 9.838], [1.406, 9.885, 10.047], [2.336, 8.826, 7.419], [7.907, 0.996, 9.652], [1.718, 3.504, 10.09], [7.77, 0.373, 6.521], [4.191, 5.452, 6.049], [6.99, 3.88, 12.231], [1.474, 7.513, 7.895], [4.854, 3.931, 10.757], [8.383, 5.905, 6.343], [7.542, 0.557, 8.117], [5.347, 9.317, 7.869], [9.937, 8.491, 6.133], [5.214, 8.133, 8.984], [2.143, 9.734, 6.058], [0.27, 3.923, 12.284], [5.02, 8.624, 12.521], [3.854, 8.583, 9.774], [0.149, 0.21, 10.675], [5.153, 6.782, 8.068], [8.458, 3.424, 8.208], [2.724, 2.75, 12.376], [2.932, 2.97, 9.123], [3.33, 0.115, 12.135], [5.375, 6.476, 6.471], [7.618, 8.564, 12.489], [8.534, 5.994, 7.968], [7.742, 10.27, 16.328], [9.028, 3.075, 6.71], [8.433, 0.465, 13.487], [9.707, 5.023, 10.156], [8.937, 9.77, 6.222], [0.663, 6.5, 11.886], [9.098, 7.178, 5.596], [3.725, 9.862, 5.617], [1.899, 6.135, 7.116], [9.569, 0.924, 9.656], [8.52, 4.809, 9.078], [6.295, 7.918, 11.824], [2.922, 4.879, 6.877], [5.168, 9.394, 6.24], [10.449, 7.977, 7.587], [8.327, 10.014, 12.218], [0.84, 8.941, 5.354], [6.283, 8.007, 10.188], [0.725, 1.45, 11.547], [9.853, 9.721, 11.668], [1.308, 2.948, 11.558], [6.382, 10.398, 5.808], [2.355, 1.893, 8.069], [2.331, 8.553, 10.324], [3.7, 1.812, 10.079], [6.415, 3.693, 10.684], [8.192, 1.866, 6.013], [3.756, 1.638, 11.682], [2.261, 3.598, 6.085], [1.665, 7.33, 9.461], [8.988, 4.465, 5.858], [10.121, 5.316, 11.716], [7.327, 5.299, 12.954], [3.912, 2.399, 24.221], [0.152, 10.297, 16.948], [2.623, 4.152, 24.591], [5.467, 7.656, 19.035], [1.247, 4.151, 23.121], [0.125, 9.401, 22.825], [7.904, 5.894, 22.631], [7.899, 9.396, 22.63], [1.248, 0.653, 20.982], [3.909, 9.399, 24.222], [1.588, 2.096, 18.613], [5.378, 5.9, 22.823], [5.063, 7.649, 24.642], [7.071, 4.197, 20.854], [2.651, 9.399, 22.639], [5.595, 4.288, 19.049], [3.719, 0.834, 20.476], [3.139, 5.956, 16.971], [7.3, 4.04, 17.408], [7.869, 7.648, 24.583], [6.686, 0.578, 21.034], [6.377, 2.303, 19.187], [1.246, 7.652, 23.123], [3.875, 3.716, 20.026], [2.618, 0.649, 24.593], [7.951, 9.344, 20.539], [9.209, 7.854, 20.202], [3.915, 5.899, 24.219], [9.034, 0.424, 19.941], [6.498, 4.15, 23.116], [1.759, 7.624, 20.906], [10.309, 7.652, 24.646], [5.065, 4.15, 24.644], [2.621, 7.652, 24.594], [1.987, 6.03, 18.575], [9.48, 2.866, 19.536], [9.157, 9.399, 24.214], [2.654, 5.903, 22.638], [0.127, 2.401, 22.825], [5.373, 9.401, 22.826], [1.448, 4.167, 21.012], [9.159, 2.4, 24.215], [5.264, 0.454, 19.28], [10.347, 1.13, 18.561], [5.061, 0.65, 24.646], [2.408, 2.412, 20.433], [7.868, 0.652, 24.579], [10.308, 0.65, 24.643], [2.441, 9.548, 20.492], [6.7, 7.649, 20.983], [7.87, 4.152, 24.592], [1.426, 9.516, 18.668], [6.49, 0.651, 23.114], [7.901, 2.408, 22.631], [8.118, 6.1, 20.448], [0.13, 5.902, 22.83], [10.312, 4.148, 24.645], [10.429, 4.501, 16.327], [1.244, 0.651, 23.121], [9.159, 5.898, 24.217], [4.874, 0.196, 14.225], [1.051, 2.525, 15.464], [6.493, 7.651, 23.113], [4.581, 4.516, 17.39], [2.62, 5.749, 20.471], [4.133, 9.066, 19.553], [6.804, 6.064, 18.914], [2.653, 2.397, 22.639], [9.205, 3.956, 17.776], [5.375, 2.401, 22.826], [7.874, 2.253, 20.532], [9.228, 1.984, 17.16], [9.856, 1.007, 15.056], [2.348, 8.085, 11.864], [6.651, 1.862, 16.506], [4.413, 4.514, 12.857], [8.318, 7.883, 16.918], [3.081, 8.893, 14.333], [1.981, 6.772, 12.248], [1.383, 9.849, 17.319], [0.047, 7.345, 18.384], [2.799, 5.938, 12.846], [6.904, 5.241, 14.478], [5.099, 2.45, 14.919], [2.29, 4.456, 15.946], [2.216, 7.531, 16.099], [5.083, 1.924, 12.594], [4.485, 6.141, 19.942], [1.047, 3.819, 15.846], [2.41, 9.858, 16.409], [5.064, 1.535, 13.935], [4.839, 7.194, 17.222], [6.742, 6.041, 16.406], [8.014, 9.084, 16.619], [3.246, 2.269, 16.37], [4.765, 1.056, 17.554], [9.447, 5.504, 19.08], [6.662, 9.392, 18.963], [2.601, 8.729, 15.583]]}, "structure_after_r2SCAN": {"cell_angstrom": [10.5, 10.5, 30.0], "elements": "O O O O O O O O Si O Si O O O Si O Si O O Si O Si O O Si Si Si O O O Si O O O Si O Si O O O Si O O O O O O O O Si Si Si Si O Si O O O O Si O O Si O Si O Si O O O Si Si Hf O O Hf Hf O O O O Hf O O O O O Hf O Hf O O O O Hf O O Hf O Hf O Hf O O O O O O Hf O O O O Hf Hf Hf O Hf O O Hf O O O Hf O Hf O O O Hf Hf O O Hf O Hf O O O Hf O Hf O Ca O Ca Ca O O B B Ca O O O O O O O B O B O Ca B Ca O O O B", "tags": "001010101101101100101000000111100101010101101000101000101111001110101011212122221212212111121121211212122211222212112122112122122122112111121211111111111111111111111111111", "positions_angstrom": [[5.346, 7.885, 5.673], [6.791, 5.822, 6.074], [7.465, -0.24, 10.611], [0.037, 2.566, 6.889], [6.314, 6.301, 12.625], [3.437, 4.273, 8.308], [8.974, 5.76, 12.41], [1.665, 0.792, 5.92], [4.078, 9.733, 13.174], [7.133, 2.273, 10.194], [1.586, 2.216, 6.683], [7.225, 4.87, 9.994], [1.435, 9.871, 10.046], [2.336, 8.826, 7.419], [7.922, 0.964, 9.634], [1.735, 3.403, 10.141], [7.77, 0.373, 6.521], [4.191, 5.452, 6.049], [7.14, 3.838, 12.383], [1.474, 7.513, 7.895], [4.974, 4.025, 10.895], [8.383, 5.905, 6.343], [7.542, 0.557, 8.117], [5.347, 9.317, 7.869], [9.937, 8.491, 6.133], [5.214, 8.133, 8.984], [2.143, 9.734, 6.058], [0.248, 3.804, 12.221], [5.114, 8.613, 12.676], [3.855, 8.608, 9.752], [0.152, 0.148, 10.668], [5.153, 6.782, 8.068], [8.458, 3.424, 8.208], [2.817, 2.635, 12.336], [2.932, 2.97, 9.123], [3.44, 0.076, 11.92], [5.375, 6.476, 6.471], [7.685, 8.418, 12.401], [8.534, 5.994, 7.968], [7.301, 10.831, 15.811], [9.028, 3.075, 6.71], [8.18, 0.517, 13.068], [9.834, 5.008, 10.038], [8.937, 9.77, 6.222], [0.956, 6.267, 11.884], [9.098, 7.178, 5.596], [3.725, 9.862, 5.617], [1.899, 6.135, 7.116], [9.588, 0.948, 9.704], [8.52, 4.809, 9.078], [6.29, 7.799, 11.906], [2.922, 4.879, 6.877], [5.168, 9.394, 6.24], [10.449, 7.977, 7.587], [8.277, 9.877, 11.988], [0.84, 8.941, 5.354], [6.164, 7.804, 10.278], [0.735, 1.315, 11.654], [9.842, 9.581, 11.557], [1.333, 2.804, 11.592], [6.382, 10.398, 5.808], [2.355, 1.893, 8.069], [2.347, 8.532, 10.312], [3.859, 1.895, 9.952], [6.516, 3.656, 10.835], [8.192, 1.866, 6.013], [3.88, 1.599, 11.517], [2.261, 3.598, 6.085], [1.662, 7.317, 9.466], [8.988, 4.465, 5.858], [10.262, 5.255, 11.594], [7.59, 5.257, 13.043], [3.429, 2.948, 23.478], [-0.377, 10.862, 16.218], [2.14, 4.701, 23.848], [4.888, 8.209, 18.283], [0.764, 4.7, 22.378], [-0.358, 9.95, 22.082], [7.421, 6.443, 21.888], [7.416, 9.945, 21.887], [0.699, 1.214, 20.255], [3.426, 9.948, 23.479], [1.091, 2.571, 17.895], [4.895, 6.449, 22.08], [4.58, 8.198, 23.899], [6.577, 4.787, 20.1], [2.168, 9.948, 21.896], [5.122, 4.896, 18.361], [3.169, 1.37, 19.813], [2.656, 6.407, 16.066], [6.76, 4.564, 17.023], [7.386, 8.197, 23.84], [6.197, 1.119, 20.317], [5.795, 2.819, 18.544], [0.763, 8.201, 22.38], [3.335, 4.287, 19.237], [2.135, 1.198, 23.85], [7.453, 9.875, 19.787], [8.722, 8.422, 19.403], [3.432, 6.448, 23.476], [8.48, 1.009, 19.184], [6.015, 4.7, 22.373], [1.263, 8.142, 20.164], [9.826, 8.201, 23.903], [4.582, 4.699, 23.901], [2.138, 8.201, 23.851], [1.652, 6.479, 17.778], [8.961, 3.457, 18.733], [8.674, 9.948, 23.471], [2.171, 6.452, 21.895], [-0.356, 2.951, 22.082], [4.89, 9.951, 22.083], [0.947, 4.711, 20.277], [8.676, 2.95, 23.472], [4.732, 0.956, 18.663], [9.818, 1.707, 17.842], [4.578, 1.2, 23.903], [1.905, 2.966, 19.675], [7.384, 1.201, 23.836], [9.824, 1.199, 23.9], [1.879, 10.088, 19.775], [6.228, 8.203, 20.265], [7.387, 4.702, 23.849], [0.831, 10.063, 17.984], [6.007, 1.2, 22.371], [7.418, 2.957, 21.888], [7.66, 6.685, 19.656], [-0.353, 6.451, 22.087], [9.829, 4.698, 23.902], [10.296, 4.932, 15.739], [0.761, 1.2, 22.378], [8.676, 6.447, 23.474], [4.758, 0.409, 14.137], [0.69, 2.831, 14.889], [6.01, 8.2, 22.37], [4.271, 5.277, 16.646], [2.165, 6.254, 19.699], [3.58, 9.605, 18.89], [6.332, 6.738, 18.132], [2.17, 2.946, 21.896], [8.722, 4.55, 16.942], [4.892, 2.951, 22.082], [7.368, 2.826, 19.77], [8.706, 2.575, 16.409], [9.391, 1.616, 14.399], [2.434, 8.052, 11.854], [6.291, 2.386, 16.144], [4.352, 4.569, 12.903], [7.936, 8.413, 16.173], [3.002, 9.078, 14.176], [2.118, 6.818, 12.439], [0.814, 10.413, 16.653], [-0.326, 7.832, 17.514], [2.896, 6.231, 13.397], [7.635, 5.165, 14.636], [4.956, 2.785, 14.381], [2.112, 4.583, 15.412], [1.442, 8.11, 15.673], [5.306, 1.755, 12.262], [4.062, 6.676, 19.299], [0.813, 4.105, 15.307], [1.915, 10.421, 15.805], [5.09, 1.66, 13.635], [4.235, 7.81, 16.482], [6.281, 6.59, 15.795], [7.632, 9.63, 15.954], [2.817, 2.286, 15.507], [4.269, 1.527, 16.935], [8.973, 6.068, 18.271], [6.118, 9.902, 18.259], [2.144, 9.175, 15.208]]}, "run_times": ["melt and quench of 2 cells with the learned potential PET-MAD, 64 runs (171 atoms): 2,069 to 6,524 s each on 4 vCPUs (AMD EPYC, Intel Xeon).", "r²SCAN relaxation, 128 runs (171 atoms): 123 to 849 s each on 16 vCPUs (AMD EPYC, Intel Xeon).", "HSE06 single point, 4 runs (171 atoms): 473 to 707 s each on 16 vCPUs (AMD EPYC)."]}